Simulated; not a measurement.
{"series": "on hydroxylated β-Ga₂O₃(010), with 5.8 terminal OH and 5.8 bridging OH per nm²: MMe₂(OiPr) binds at O–H and loses Me as CH₄", "what_changes": "the central atom M", "about": "These values are gathered from the members' own records, and the series may have further members that aren't given here. A pair of members is compared in the methods that have both. The methods disagree on it if two put it in opposite orders, each by more than any stated margin, and it's otherwise too close to tell if one is within that margin. Signs are counted likewise. A percentage is null where the mean size is within the margin. Agreement between methods doesn't show that they're right.", "quantities": [{"quantity": "the barrier from the lowest earlier minimum on the surface to the saddle, in eV", "methods_and_checks": ["Plane-wave PAW DFT on slabs in the DFT code, with no zero-point terms. A learned potential proposed the structures, r²SCAN+rVV10 converged them, and any other method is a single point on those. This sort of step missed our check against measurements. Against 4 measured apparent activation energies, of silanes with silica's OH and of water with Al–CH₃, with zero-point terms added, r²SCAN+rVV10 was off by 0.27 eV on average (31% of their mean size), and too low in 2. On the same structures the error was 0.26 eV (30%) in HSE06-D3(BJ), 0.28 eV (33%) in rev-vdW-DF2, 0.48 eV (56%) in RPBE. Of 5 differences over 0.3 eV between those cases, r²SCAN+rVV10 had the right sign in 3, and was off by 0.45 eV (55%) on average. One reference was measured in supercritical CO₂, and one is our slope through two measured rates. No barrier of a metal precursor, or on a nitride, was checked. As a rough test of energies, one molecule's ligand exchanges in r²SCAN+rVV10 released this share of a whole cycle's measured heat, which includes the film's condensation: 72% for Al₂O₃. RPBE has no dispersion term, so can put a state that dispersion binds, as it does a large adsorbed molecule, far too high. The methods' agreement is therefore also counted without it."], "members": [{"member": "Al (monomer)", "r²SCAN+rVV10": 0.66, "HSE06-D3(BJ)": 0.7, "rev-vdW-DF2": 0.63, "RPBE": 0.64, "ωB97M-V": 0.75}, {"member": "Ga (monomer)", "note": "Its own record lists a doubt.", "r²SCAN+rVV10": 1.29, "HSE06-D3(BJ)": 1.44, "rev-vdW-DF2": 1.39, "RPBE": 1.76, "ωB97M-V": 1.44}], "agreement": {"margin": 0.03, "all methods but RPBE": {"on_each_member's_sign": {"agree": 2, "disagree": 0}, "on_each_pair's_order": {"agree": 1, "disagree": 0}}, "all methods": {"on_each_member's_sign": {"agree": 2, "disagree": 0}, "on_each_pair's_order": {"agree": 1, "disagree": 0}}, "HSE06-D3(BJ) against r²SCAN+rVV10": {"on_each_member's_sign": {"agree": 2, "disagree": 0}, "on_each_pair's_order": {"agree": 1, "disagree": 0}, "mean_difference": 0.095, "mean_absolute_difference_as_percent_of_the_mean_size": 9.7, "mean_absolute_difference_in_changes_between_members_as_percent_of_their_mean_size": 17.5}, "rev-vdW-DF2 against r²SCAN+rVV10": {"on_each_member's_sign": {"agree": 2, "disagree": 0}, "on_each_pair's_order": {"agree": 1, "disagree": 0}, "mean_difference": 0.035, "mean_absolute_difference_as_percent_of_the_mean_size": 6.7, "mean_absolute_difference_in_changes_between_members_as_percent_of_their_mean_size": 20.6}, "ωB97M-V against r²SCAN+rVV10": {"on_each_member's_sign": {"agree": 2, "disagree": 0}, "on_each_pair's_order": {"agree": 1, "disagree": 0}, "mean_difference": 0.12, "mean_absolute_difference_as_percent_of_the_mean_size": 12.3, "mean_absolute_difference_in_changes_between_members_as_percent_of_their_mean_size": 9.5}, "RPBE against r²SCAN+rVV10": {"on_each_member's_sign": {"agree": 2, "disagree": 0}, "on_each_pair's_order": {"agree": 1, "disagree": 0}, "mean_difference": 0.225, "mean_absolute_difference_as_percent_of_the_mean_size": 25.1, "mean_absolute_difference_in_changes_between_members_as_percent_of_their_mean_size": 77.8}}}, {"quantity": "the largest rise on the whole way from the reactants to the products, any desorption included, in eV", "methods_and_checks": ["Plane-wave PAW DFT on slabs in the DFT code, with no zero-point terms. A learned potential proposed the structures, r²SCAN+rVV10 converged them, and any other method is a single point on those. This sort of step missed our check against measurements. Against 4 measured apparent activation energies, of silanes with silica's OH and of water with Al–CH₃, with zero-point terms added, r²SCAN+rVV10 was off by 0.27 eV on average (31% of their mean size), and too low in 2. On the same structures the error was 0.26 eV (30%) in HSE06-D3(BJ), 0.28 eV (33%) in rev-vdW-DF2, 0.48 eV (56%) in RPBE. Of 5 differences over 0.3 eV between those cases, r²SCAN+rVV10 had the right sign in 3, and was off by 0.45 eV (55%) on average. One reference was measured in supercritical CO₂, and one is our slope through two measured rates. No barrier of a metal precursor, or on a nitride, was checked. As a rough test of energies, one molecule's ligand exchanges in r²SCAN+rVV10 released this share of a whole cycle's measured heat, which includes the film's condensation: 72% for Al₂O₃. RPBE has no dispersion term, so can put a state that dispersion binds, as it does a large adsorbed molecule, far too high. The methods' agreement is therefore also counted without it."], "members": [{"member": "Al (monomer)", "r²SCAN+rVV10": 0.66, "HSE06-D3(BJ)": 0.7, "rev-vdW-DF2": 0.63, "RPBE": 0.64, "ωB97M-V": 0.75}, {"member": "Ga (monomer)", "note": "Its own record lists a doubt.", "r²SCAN+rVV10": 1.29, "HSE06-D3(BJ)": 1.44, "rev-vdW-DF2": 1.39, "RPBE": 1.81, "ωB97M-V": 1.44}], "agreement": {"margin": 0.03, "all methods but RPBE": {"on_each_member's_sign": {"agree": 2, "disagree": 0}, "on_each_pair's_order": {"agree": 1, "disagree": 0}}, "all methods": {"on_each_member's_sign": {"agree": 2, "disagree": 0}, "on_each_pair's_order": {"agree": 1, "disagree": 0}}, "HSE06-D3(BJ) against r²SCAN+rVV10": {"on_each_member's_sign": {"agree": 2, "disagree": 0}, "on_each_pair's_order": {"agree": 1, "disagree": 0}, "mean_difference": 0.095, "mean_absolute_difference_as_percent_of_the_mean_size": 9.7, "mean_absolute_difference_in_changes_between_members_as_percent_of_their_mean_size": 17.5}, "rev-vdW-DF2 against r²SCAN+rVV10": {"on_each_member's_sign": {"agree": 2, "disagree": 0}, "on_each_pair's_order": {"agree": 1, "disagree": 0}, "mean_difference": 0.035, "mean_absolute_difference_as_percent_of_the_mean_size": 6.7, "mean_absolute_difference_in_changes_between_members_as_percent_of_their_mean_size": 20.6}, "ωB97M-V against r²SCAN+rVV10": {"on_each_member's_sign": {"agree": 2, "disagree": 0}, "on_each_pair's_order": {"agree": 1, "disagree": 0}, "mean_difference": 0.12, "mean_absolute_difference_as_percent_of_the_mean_size": 12.3, "mean_absolute_difference_in_changes_between_members_as_percent_of_their_mean_size": 9.5}, "RPBE against r²SCAN+rVV10": {"on_each_member's_sign": {"agree": 2, "disagree": 0}, "on_each_pair's_order": {"agree": 1, "disagree": 0}, "mean_difference": 0.25, "mean_absolute_difference_as_percent_of_the_mean_size": 27.7, "mean_absolute_difference_in_changes_between_members_as_percent_of_their_mean_size": 85.7}}}, {"quantity": "the saddle's energy from the gas, in eV", "methods_and_checks": ["Plane-wave PAW DFT on slabs in the DFT code, with no zero-point terms. A learned potential proposed the structures, r²SCAN+rVV10 converged them, and any other method is a single point on those. This sort of step missed our check against measurements. Against 4 measured apparent activation energies, of silanes with silica's OH and of water with Al–CH₃, with zero-point terms added, r²SCAN+rVV10 was off by 0.27 eV on average (31% of their mean size), and too low in 2. On the same structures the error was 0.26 eV (30%) in HSE06-D3(BJ), 0.28 eV (33%) in rev-vdW-DF2, 0.48 eV (56%) in RPBE. Of 5 differences over 0.3 eV between those cases, r²SCAN+rVV10 had the right sign in 3, and was off by 0.45 eV (55%) on average. One reference was measured in supercritical CO₂, and one is our slope through two measured rates. No barrier of a metal precursor, or on a nitride, was checked. As a rough test of energies, one molecule's ligand exchanges in r²SCAN+rVV10 released this share of a whole cycle's measured heat, which includes the film's condensation: 72% for Al₂O₃. RPBE has no dispersion term, so can put a state that dispersion binds, as it does a large adsorbed molecule, far too high. The methods' agreement is therefore also counted without it."], "members": [{"member": "Al (monomer)", "r²SCAN+rVV10": -1.56, "HSE06-D3(BJ)": -1.46, "rev-vdW-DF2": -1.24, "RPBE": 0.18, "ωB97M-V": -1.4}, {"member": "Ga (monomer)", "note": "Its own record lists a doubt.", "r²SCAN+rVV10": -0.74, "HSE06-D3(BJ)": -0.5, "rev-vdW-DF2": -0.23, "RPBE": 1.81, "ωB97M-V": -0.6}], "agreement": {"margin": 0.03, "all methods but RPBE": {"on_each_member's_sign": {"agree": 2, "disagree": 0}, "on_each_pair's_order": {"agree": 1, "disagree": 0}}, "all methods": {"on_each_member's_sign": {"agree": 0, "disagree": 2}, "on_each_pair's_order": {"agree": 1, "disagree": 0}}, "HSE06-D3(BJ) against r²SCAN+rVV10": {"on_each_member's_sign": {"agree": 2, "disagree": 0}, "on_each_pair's_order": {"agree": 1, "disagree": 0}, "mean_difference": 0.17, "mean_absolute_difference_as_percent_of_the_mean_size": 14.8, "mean_absolute_difference_in_changes_between_members_as_percent_of_their_mean_size": 17.1}, "rev-vdW-DF2 against r²SCAN+rVV10": {"on_each_member's_sign": {"agree": 2, "disagree": 0}, "on_each_pair's_order": {"agree": 1, "disagree": 0}, "mean_difference": 0.415, "mean_absolute_difference_as_percent_of_the_mean_size": 36.1, "mean_absolute_difference_in_changes_between_members_as_percent_of_their_mean_size": 23.2}, "ωB97M-V against r²SCAN+rVV10": {"on_each_member's_sign": {"agree": 2, "disagree": 0}, "on_each_pair's_order": {"agree": 1, "disagree": 0}, "mean_difference": 0.15, "mean_absolute_difference_as_percent_of_the_mean_size": 13.0, "mean_absolute_difference_in_changes_between_members_as_percent_of_their_mean_size": 2.4}, "RPBE against r²SCAN+rVV10": {"on_each_member's_sign": {"agree": 0, "disagree": 2}, "on_each_pair's_order": {"agree": 1, "disagree": 0}, "mean_difference": 2.15, "mean_absolute_difference_as_percent_of_the_mean_size": 186.5, "mean_absolute_difference_in_changes_between_members_as_percent_of_their_mean_size": 98.8}}}, {"quantity": "the adsorption energy, in eV", "methods_and_checks": ["Plane-wave PAW DFT on slabs in the DFT code, with no zero-point terms. A learned potential proposed the structures, r²SCAN+rVV10 converged them, and any other method is a single point on those. This sort of step missed our check against measurements. Against 4 measured apparent activation energies, of silanes with silica's OH and of water with Al–CH₃, with zero-point terms added, r²SCAN+rVV10 was off by 0.27 eV on average (31% of their mean size), and too low in 2. On the same structures the error was 0.26 eV (30%) in HSE06-D3(BJ), 0.28 eV (33%) in rev-vdW-DF2, 0.48 eV (56%) in RPBE. Of 5 differences over 0.3 eV between those cases, r²SCAN+rVV10 had the right sign in 3, and was off by 0.45 eV (55%) on average. One reference was measured in supercritical CO₂, and one is our slope through two measured rates. No barrier of a metal precursor, or on a nitride, was checked. As a rough test of energies, one molecule's ligand exchanges in r²SCAN+rVV10 released this share of a whole cycle's measured heat, which includes the film's condensation: 72% for Al₂O₃. RPBE has no dispersion term, so can put a state that dispersion binds, as it does a large adsorbed molecule, far too high. The methods' agreement is therefore also counted without it."], "members": [{"member": "Al (monomer)", "r²SCAN+rVV10": -2.22, "HSE06-D3(BJ)": -2.16, "rev-vdW-DF2": -1.87, "RPBE": -0.46, "ωB97M-V": -2.14}, {"member": "Ga (monomer)", "note": "Its own record lists a doubt.", "r²SCAN+rVV10": -2.03, "HSE06-D3(BJ)": -1.95, "rev-vdW-DF2": -1.61, "RPBE": 0.05, "ωB97M-V": -2.03}], "agreement": {"margin": 0.03, "all methods but RPBE": {"on_each_member's_sign": {"agree": 2, "disagree": 0}, "on_each_pair's_order": {"agree": 1, "disagree": 0}}, "all methods": {"on_each_member's_sign": {"agree": 1, "disagree": 1}, "on_each_pair's_order": {"agree": 1, "disagree": 0}}, "HSE06-D3(BJ) against r²SCAN+rVV10": {"on_each_member's_sign": {"agree": 2, "disagree": 0}, "on_each_pair's_order": {"agree": 1, "disagree": 0}, "mean_difference": 0.07, "mean_absolute_difference_as_percent_of_the_mean_size": 3.3, "mean_absolute_difference_in_changes_between_members_as_percent_of_their_mean_size": 10.5}, "rev-vdW-DF2 against r²SCAN+rVV10": {"on_each_member's_sign": {"agree": 2, "disagree": 0}, "on_each_pair's_order": {"agree": 1, "disagree": 0}, "mean_difference": 0.385, "mean_absolute_difference_as_percent_of_the_mean_size": 18.1, "mean_absolute_difference_in_changes_between_members_as_percent_of_their_mean_size": 36.8}, "ωB97M-V against r²SCAN+rVV10": {"on_each_member's_sign": {"agree": 2, "disagree": 0}, "on_each_pair's_order": {"agree": 1, "disagree": 0}, "mean_difference": 0.04, "mean_absolute_difference_as_percent_of_the_mean_size": 1.9, "mean_absolute_difference_in_changes_between_members_as_percent_of_their_mean_size": 42.1}, "RPBE against r²SCAN+rVV10": {"on_each_member's_sign": {"agree": 1, "disagree": 1}, "on_each_pair's_order": {"agree": 1, "disagree": 0}, "mean_difference": 1.92, "mean_absolute_difference_as_percent_of_the_mean_size": 90.4, "mean_absolute_difference_in_changes_between_members_as_percent_of_their_mean_size": 168.4}}}, {"quantity": "the reaction energy, in eV", "methods_and_checks": ["Plane-wave PAW DFT on slabs in the DFT code, with no zero-point terms. A learned potential proposed the structures, r²SCAN+rVV10 converged them, and any other method is a single point on those. This sort of step missed our check against measurements. Against 4 measured apparent activation energies, of silanes with silica's OH and of water with Al–CH₃, with zero-point terms added, r²SCAN+rVV10 was off by 0.27 eV on average (31% of their mean size), and too low in 2. On the same structures the error was 0.26 eV (30%) in HSE06-D3(BJ), 0.28 eV (33%) in rev-vdW-DF2, 0.48 eV (56%) in RPBE. Of 5 differences over 0.3 eV between those cases, r²SCAN+rVV10 had the right sign in 3, and was off by 0.45 eV (55%) on average. One reference was measured in supercritical CO₂, and one is our slope through two measured rates. No barrier of a metal precursor, or on a nitride, was checked. As a rough test of energies, one molecule's ligand exchanges in r²SCAN+rVV10 released this share of a whole cycle's measured heat, which includes the film's condensation: 72% for Al₂O₃. RPBE has no dispersion term, so can put a state that dispersion binds, as it does a large adsorbed molecule, far too high. The methods' agreement is therefore also counted without it."], "members": [{"member": "Al (monomer)", "r²SCAN+rVV10": -3.94, "HSE06-D3(BJ)": -3.8, "rev-vdW-DF2": -3.51, "RPBE": -2.2, "ωB97M-V": -3.93}, {"member": "Ga (monomer)", "note": "Its own record lists a doubt.", "r²SCAN+rVV10": -2.85, "HSE06-D3(BJ)": -2.68, "rev-vdW-DF2": -2.38, "RPBE": -1.08, "ωB97M-V": -2.84}], "agreement": {"margin": 0.03, "all methods but RPBE": {"on_each_member's_sign": {"agree": 2, "disagree": 0}, "on_each_pair's_order": {"agree": 1, "disagree": 0}}, "all methods": {"on_each_member's_sign": {"agree": 2, "disagree": 0}, "on_each_pair's_order": {"agree": 1, "disagree": 0}}, "HSE06-D3(BJ) against r²SCAN+rVV10": {"on_each_member's_sign": {"agree": 2, "disagree": 0}, "on_each_pair's_order": {"agree": 1, "disagree": 0}, "mean_difference": 0.155, "mean_absolute_difference_as_percent_of_the_mean_size": 4.6, "mean_absolute_difference_in_changes_between_members_as_percent_of_their_mean_size": 2.8}, "rev-vdW-DF2 against r²SCAN+rVV10": {"on_each_member's_sign": {"agree": 2, "disagree": 0}, "on_each_pair's_order": {"agree": 1, "disagree": 0}, "mean_difference": 0.45, "mean_absolute_difference_as_percent_of_the_mean_size": 13.3, "mean_absolute_difference_in_changes_between_members_as_percent_of_their_mean_size": 3.7}, "ωB97M-V against r²SCAN+rVV10": {"on_each_member's_sign": {"agree": 2, "disagree": 0}, "on_each_pair's_order": {"agree": 1, "disagree": 0}, "mean_difference": 0.01, "mean_absolute_difference_as_percent_of_the_mean_size": 0.3, "mean_absolute_difference_in_changes_between_members_as_percent_of_their_mean_size": 0.0}, "RPBE against r²SCAN+rVV10": {"on_each_member's_sign": {"agree": 2, "disagree": 0}, "on_each_pair's_order": {"agree": 1, "disagree": 0}, "mean_difference": 1.75, "mean_absolute_difference_as_percent_of_the_mean_size": 51.7, "mean_absolute_difference_in_changes_between_members_as_percent_of_their_mean_size": 2.8}}}]}